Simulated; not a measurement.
{"formula": "MnPtO4", "space_group": "P2_1/c", "property": "electric field gradients and quadrupole couplings", "method": {"name": "r²SCAN+U (U = 1.7 eV on Mn)", "program": "dft", "known_error": "In our tests on 74 crystals, none a known magnet or with a U, 83 quadrupole couplings lay typically 10% from the measured ones, but small ones can be far off, and in four salts with nearly degenerate d orbitals Fe's Mössbauer splittings were mostly 1.6 to 3 times too large."}, "notes": ["The gradients are for atoms at rest. Vzz is the tensor's principal value of largest size. A coupling is the size of eQVzz/h, for the isotope's tabulated quadrupole moment Q (Stone, IAEA, INDC(NDS)-0833, 2021). A site's number counts its element's sites in the structure's order.", "Spin–orbit coupling is left out, which can move the gradients at and beside Pt. In our tests it moved some heavy elements' by next to nothing, and Bi's in Bi₂Se₃ by over half.", "The gradients are those of the magnetic state, whose order, uneven filling of the orbitals or slight distortion can give a site a gradient or an asymmetry that the structure's symmetry forbids. Where it makes a site's atoms differ, the largest is given. An NQR line leaves out the hyperfine field of that order, which would split it.", "The remaining notes are on the crystal's structure and ground state.", "In our tests on oxides, the gap in r²SCAN with a U missed measured ones by 0.5 eV on average, and was about as often too wide as too narrow.", "r²SCAN+U can choose the wrong magnetic order, or give one to a crystal that really has none."], "caution": "The crystal's structure or ground state is in some doubt; see the notes after the results.", "structure": {"cell": {"a": 5.301, "b": 4.554, "c": 5.313, "beta": 110.84}, "sites": [["Mn", "2a", 0, 0, 0], ["Pt", "2d", 0.5, 0, 0.5], ["O", "4e", 0.1307, 0.1807, 0.3439], ["O", "4e", 0.3518, 0.6549, 0.6247]], "relaxed_in": "r²SCAN+U (U = 1.7 eV on Mn)", "starting_structure": "a calculated one from the Alexandria database"}, "values": {"sites": {"Mn": {"Vzz_1e21_V_per_m2": 2.0, "asymmetry": 0.26, "Vzz_axis": "at 60° to its shortest bond (to O)", "isotope": "55Mn", "quadrupole_coupling_size_MHz": 16.0, "highest_NQR_line_MHz": 4.73}, "Pt": {"Vzz_1e21_V_per_m2": null}, "O1": {"Vzz_1e21_V_per_m2": -14.6, "asymmetry": 0.35, "isotope": "17O", "quadrupole_coupling_size_MHz": 9.01, "highest_NQR_line_MHz": 2.64}, "O2": {"Vzz_1e21_V_per_m2": -15.6, "asymmetry": 0.41, "isotope": "17O", "quadrupole_coupling_size_MHz": 9.66, "highest_NQR_line_MHz": 2.81}}}, "ground_state": {"method": "r²SCAN+U", "program": "dft", "energy_above_hull_meV_per_atom": 6, "magnetic_order": "antiferromagnetic"}, "notes_on_the_results": {"notes": ["In 10²¹ V/m², Vzz comes out as −11.0 (asymmetry 0.24) at Pt. That isn't given as a value, since it's what is left of large parts that cancel, on which our codes have disagreed.", "By Löwdin's projections, Mn's d orbitals hold 4.95 electrons, and dxy + dx²−y² − (dxz + dyz)/2 − dz² is +0.03, with z along the axis of Vzz. These counts move charge from anions to cations, so they compare only between sites with like neighbours, and to about 0.03 electron. A positive imbalance makes Vzz more positive, but uneven p orbitals, which aren't counted, often outweigh it.", "The remaining notes are on the crystal's structure and ground state.", "The electrons with a U may settle in several states, and this is the lowest that a search found in this cell."]}, "run_times": {"this_property": ["r²SCAN+U single point with electric field gradients (12 atoms, 288 k-points, spin-polarised): 32 s on 16 vCPUs (AMD EPYC).", "r²SCAN+U single point (12 atoms, 288 k-points, spin-polarised): 45 s on 16 vCPUs (AMD EPYC).", "Together these used 21 vCPU-minutes."]}}